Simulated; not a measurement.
{"series": "Knocking Si, kicked with any ligands of its own, off bare α-quartz SiO₂(0001), closed by siloxane bridges, along the normal, after a modification (5 in the cell, or 3.5 per nm²)", "what_changes": "the modifier, and with it the site", "about": "These values are gathered from the members' own records, and the series may have further members that aren't given here. A pair of members is compared in the methods that have both. The methods disagree on it if two put it in opposite orders, each by more than any stated margin, and it's otherwise too close to tell if one is within that margin. Signs are counted likewise. A percentage is null where the mean size is within the margin. Agreement between methods doesn't show that they're right.", "quantities": [{"quantity": "the least kick that takes it off, in eV", "methods_and_checks": ["Molecular dynamics in r²SCAN in VASP, on few k-points, with each threshold found to within 3%. Where surfaces are compared, each has one site, chosen for its few bonds to the host, and beside a foreign atom if any is. It needn't be the easiest site. A group's atoms all get the same velocity, and the threshold for a recoil of just one of them could be quite different. A sample was searched again in other functionals. Three thresholds in r²SCAN were checked against electron-beam damage. A threshold's largest part is the energy to free an atom, which was checked by 24 elements' cohesive energies, without zero-point or spin–orbit terms. In r²SCAN those are a mean of 0.36 eV (6%) off, and the differences between elements 0.51 eV (25%), of which 94% have the right sign. The three thresholds meet the marks that were set beforehand, and those differences miss theirs, of 20%. Neither check has a surface of this sort, so it's unchecked."], "members": [{"member": "added HCl: SiCl(OH) from atom 74, with 2 bonds to O", "note": "A weaker kick tears the group apart, so this doesn't show how strongly its leading atom is held. Its own record lists doubts.", "r²SCAN": 26.1}, {"member": "added HF: SiF(OH) from atom 74, with 2 bonds to O", "note": "SiFO(OH) leaves. Its own record lists doubts.", "r²SCAN": 19.6}]}, {"quantity": "the frozen removal energy, in eV", "methods_and_checks": ["In VASP, on few k-points. The energy to take the kicked atoms far away with every atom frozen, theirs and the slab's, as single points on the r²SCAN structure. The slab and the free atoms are each neutral, and each the lowest that a few starting spins led to. The other methods start from r²SCAN's electronic states, and only rVV10 has long-range dispersion. Nothing relaxes, so it's more than a desorption energy. It can't be measured."], "members": [{"member": "added HCl: SiCl(OH) from atom 74, with 2 bonds to O", "note": "Its own record lists doubts.", "r²SCAN": 10.76, "r²SCAN+rVV10": 11.09, "PBEsol": 10.76, "RPBE": 9.3, "HSE06": 10.43}, {"member": "added HF: SiF(OH) from atom 74, with 2 bonds to O", "note": "Its own record lists doubts.", "r²SCAN": 11.09, "r²SCAN+rVV10": 11.34, "PBEsol": 11.05, "RPBE": 9.74, "HSE06": 10.8}], "agreement": {"margin": 0.1, "all methods": {"on_each_member's_sign": {"agree": 2, "disagree": 0}, "on_each_pair's_order": {"agree": 1, "disagree": 0}}, "r²SCAN+rVV10 against r²SCAN": {"on_each_member's_sign": {"agree": 2, "disagree": 0}, "on_each_pair's_order": {"agree": 1, "disagree": 0}, "mean_difference": 0.29, "mean_absolute_difference_as_percent_of_the_mean_size": 2.7, "mean_absolute_difference_in_changes_between_members_as_percent_of_their_mean_size": 24.2}, "PBEsol against r²SCAN": {"on_each_member's_sign": {"agree": 2, "disagree": 0}, "on_each_pair's_order": {"agree": 1, "disagree": 0}, "mean_difference": -0.02, "mean_absolute_difference_as_percent_of_the_mean_size": 0.2, "mean_absolute_difference_in_changes_between_members_as_percent_of_their_mean_size": 12.1}, "RPBE against r²SCAN": {"on_each_member's_sign": {"agree": 2, "disagree": 0}, "on_each_pair's_order": {"agree": 1, "disagree": 0}, "mean_difference": -1.4, "mean_absolute_difference_as_percent_of_the_mean_size": 12.9, "mean_absolute_difference_in_changes_between_members_as_percent_of_their_mean_size": 33.3}, "HSE06 against r²SCAN": {"on_each_member's_sign": {"agree": 2, "disagree": 0}, "on_each_pair's_order": {"agree": 1, "disagree": 0}, "mean_difference": -0.31, "mean_absolute_difference_as_percent_of_the_mean_size": 2.8, "mean_absolute_difference_in_changes_between_members_as_percent_of_their_mean_size": 12.1}}}]}